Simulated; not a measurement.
{"formula": "CaCuN", "space_group": "P4_2/mmc", "property": "point defect", "of": {"defect": "Cu on Ca's site"}, "method": {"name": "r²SCAN supercell at one k-point, searched from several starting structures in PBEsol, corrected for its size, and set against HSE06's band edges", "program": "VASP 6.6.1, with our DFT code for the band edges and the permittivity, and pydefect 0.10.1 for the correction"}, "notes": ["Charges from +1 to −3 were calculated, in a supercell of 48 atoms whose images lie 10.0 Å apart. There, at one mean-value k-point, away from Γ, VASP relaxed 15 defect structures with PBEsol, and then, with r²SCAN, the best at each charge that the defect held. A relaxation stops, often at its first step in the second functional, once it is predicted to gain under 4 meV more in the first or 8 meV in the second, and that gain is counted. One that runs out of steps may have up to 50 meV left. The size correction (after Kumagai and Oba) uses a static permittivity of 12.2 to 17.6 by axis, from our DFT code's perturbation theory with r²SCAN. That functional gives this crystal a direct gap of only 0.51 eV, so the permittivity is a rough one, from a coarse k-mesh that avoids the points of high symmetry.", "Where Cu has a partly filled d or f shell, its levels are less sure, since r²SCAN misplaces such a shell.", "N₂ is taken as no richer than at 1000 K and 1 bar, and all else is at 0 K.", "Only the nearest neighbours are listed, so longer bonds may be left out."], "caution": "The crystal's structure or ground state is in some doubt; see the notes after the results.", "structure": {"cell": {"a": 3.667, "c": 6.755}, "sites": [["Ca", "2e", 0, 0, 0.25], ["Cu", "2b", 0.5, 0.5, 0], ["N", "2c", 0, 0.5, 0]], "relaxed_in": "r²SCAN", "starting_structure": "a calculated one from the Alexandria database"}, "values": {"host_band_gap_eV": 1.38, "stable_charges": [0, -1], "transition_levels": [{"charges": "0/-1", "above_valence_band_eV": 0.08, "below_conduction_band_eV": 1.31, "kind": "shallow acceptor"}], "formation_energy_with_fermi_level_at_valence_band_top_eV": {"+1": 4.05, "0": 3.7, "-1": 3.77}, "formation_energy_with_fermi_level_in_mid_gap_eV": 3.08, "growth_for_these_energies": {"favours_the_defect": "most", "chemical_potentials_from_elements_at_0_K_eV": {"Cu": 0.0, "Ca": -0.94}, "in_equilibrium_with": ["elemental Cu", "N₂ gas at 1000 K and 1 bar"]}, "opposite_growth": {"chemical_potentials_from_elements_at_0_K_eV": {"Cu": 0.0, "Ca": -0.88}, "in_equilibrium_with": ["elemental Cu", "solid Ca₅Cu₂N₄ from the Materials Project"], "adds_to_formation_energy_eV": 0.06}}, "ground_state": {"method": "r²SCAN", "program": "our DFT code", "energy_above_hull_meV_per_atom": 0, "magnetic_order": "none"}, "notes_on_the_results": {"notes": ["Aligned by the mean electrostatic potential, HSE06's valence-band top lies 0.73 eV below r²SCAN's, and its conduction-band bottom 0.15 eV above r²SCAN's, whose gap is 0.50 eV with the supercell's settings. Unless it is said below, a deep level stays put while those edges move, so its depth changes by that edge's shift.", "The level (0/−1) is shallow: no deeper state of its hole was found by a search that began in PBEsol, and a hydrogen-like model with a calculated band mass of 1.4 free-electron masses binds it by roughly 0.078 eV. No positive state was found to be stable in the gap (though the crossing (+1/−1) lies only 0.14 eV inside the valence band).", "At a charge of −1, it has 2 N at 2.01 Å, where Ca had 4 N at 2.49 Å (of which 2 N are now 3.20 Å away), and lies 0.8 Å off the site.", "At a charge of +1 it or the atoms near it can rearrange, but the best such structure that was found misses being stable by 0.36 eV where it comes nearest: it has 2 N at 2.00 Å, where Ca had 4 N at 2.49 Å (of which 2 N are now 3.04 Å away), and lies 0.7 Å off the site.", "The remaining notes are on the crystal's structure and ground state.", "In r²SCAN, a gap as narrow as this crystal's is often half the real one, or less."], "on_the_method": {"known_error": "This sort of defect wasn't checked systematically, but donors' levels deeper than 0.1 eV were 0.4 eV from measured ones on average, and anion vacancies' 0.6 eV; formation energies were 0.5 eV off for Schottky and Frenkel pairs, nearly all in halides, and a like calculation of neutral oxygen vacancies was 0.8 eV off."}}, "run_times": {"this_property": ["Our DFT code, r²SCAN single point (6 atoms, 100 k-points): 5 s on 4 vCPUs (Intel Xeon).", "Our DFT code, HSE06 single point with band energies (6 atoms, 216 k-points, bands at 2 k-points): 54 s on 16 vCPUs (Intel Xeon).", "Our DFT code, r²SCAN single point with band energies (6 atoms, 216 k-points, bands at 4 k-points): 5 s on 4 vCPUs (Intel Xeon).", "Our DFT code, r²SCAN DFPT permittivity and Born charges with their ground state (6 atoms, 108 k-points): 2.1 min on 4 vCPUs (Intel Xeon).", "Our DFT code, r²SCAN DFPT Γ-point phonons with their ground state (6 atoms, 108 k-points): 4.4 min on 4 vCPUs (Intel Xeon).", "pydefect, finite-size charge corrections, 14 runs: 1 to 3 s each on 4 vCPUs, summing to 33 s.", "Its runs, timed or not, include those on the perfect crystal, and any on an element, but not those behind its hull of competing phases."]}}